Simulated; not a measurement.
{"formula": "SrMg3GeN4", "space_group": "Cm", "property": "band gap", "method": {"name": "HSE06, without phonons or spin–orbit coupling, but for the values that name the coupling", "program": "dft", "known_error": "In our tests on 150 semiconductors to which it gave 1 to 4 eV, HSE06 missed the measured gap by 0.3 eV on average, and was up to about 1 eV too narrow in ionic ones."}, "notes": ["Coordinates of k are in the reciprocal axes of the conventional cell."], "structure": {"cell": {"a": 11.793, "b": 3.35, "c": 8.39, "beta": 134.57}, "sites": [["Sr", "2a", 0, 0, 0], ["Mg", "2a", 0.1713, 0, 0.8243], ["Mg", "2a", 0.364, 0, 0.5533], ["Mg", "2a", 0.8119, 0, 0.1887], ["Ge", "2a", 0.6254, 0, 0.433], ["N", "2a", 0.2045, 0, 0.6109], ["N", "2a", 0.4122, 0, 0.1815], ["N", "2a", 0.5885, 0, 0.8568], ["N", "2a", 0.7415, 0, 0.3562]], "relaxed_in": "r²SCAN", "starting_structure": "a calculated one from the Materials Project"}, "values": {"band_gap_eV": 2.42, "gap_type": "indirect", "valence_top_at": "zone-boundary point k = (0, 0, 0.5)", "conduction_bottom_at": "Γ", "least_direct_gap_eV": 2.45, "least_direct_gap_at": "Γ", "band_gap_with_spin_orbit_eV": 2.42}, "ground_state": {"method": "r²SCAN", "program": "dft", "energy_above_hull_meV_per_atom": 66, "band_gap_eV": 1.72, "magnetic_order": "none"}, "notes_on_the_results": {"notes": ["Spin–orbit coupling doesn't change the gap in r²SCAN on this structure, and so is taken not to change HSE06's.", "The remaining notes are on the crystal's structure and ground state.", "The crystal lies 66 meV per atom above another structure of this formula, one built by analogy with a form of SrMg₃SiN₄, in space group I4_1/a."]}, "run_times": {"this_property": ["HSE06 single point with band energies (9 atoms, 81 k-points, bands at 3 k-points): 9 s on 16 vCPUs (AMD EPYC).", "r²SCAN+SOC single point with band energies (9 atoms, 81 k-points, with a search for the band edges over many further k-points): 15 s on 16 vCPUs (AMD EPYC).", "Together these used 6.4 vCPU-minutes.", "Of these, the runs added for a study of the band edges with spin–orbit coupling (methods run: r²SCAN+SOC) used 4.0 vCPU-minutes.", "A calculation may also rest on runs that weren't added for it."]}}